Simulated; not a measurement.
{"formula": "Cs2Cu2TiS4", "space_group": "P4_2/mcm", "property": "spin–orbit splittings at the band edges", "method": {"name": "r²SCAN with spin–orbit coupling", "program": "dft", "known_error": "In our tests on 11 semiconductors with no atom heavier than tellurium, r²SCAN's split-off energies were typically 5% under the measured ones (in Carrier and Wei, arXiv:cond-mat/0403409), while its gaps are usually too narrow, and its spin splittings have had only one test against measurement (Sakano et al., arXiv:1205.3005)."}, "notes": ["The bands, and so the gap, were made self-consistent with spin–orbit coupling, with no atom moved.", "The crystal has an inversion, which with time reversal keeps every level twofold, so no band's spins are split.", "The remaining notes are on the crystal's structure and ground state.", "r²SCAN+rVV10 puts Cu's and Ag's filled d levels too high, so such a compound's gap is typically 0.6 to 1.1 eV too narrow, and can close."], "values": {"r²SCAN_gap_without_the_coupling_eV": 1.77, "r²SCAN_gap_with_the_coupling_eV": 1.76, "valence_top_at": "M", "conduction_bottom_at": "Γ", "valence_spin_splitting_meV": 0, "valence_spin_splitting_coefficient_α_eV_Å": 0, "conduction_spin_splitting_meV": 0, "conduction_spin_splitting_coefficient_α_eV_Å": 0}, "structure": {"cell": {"a": 5.616, "c": 13.784}, "sites": [["Cs", "4i", 0.2608, 0.2608, 0], ["Cu", "4e", 0, 0.5, 0.25], ["Ti", "2b", 0, 0, 0.25], ["S", "8o", 0.2388, 0.2388, 0.3408]], "relaxed_in": "r²SCAN+rVV10", "starting_structure": "a calculated one from the Open Quantum Materials Database"}, "ground_state": {"method": "r²SCAN+rVV10", "program": "dft", "energy_above_hull_meV_per_atom": 0, "magnetic_order": "none"}, "notes_on_the_results": {"notes": ["Without the coupling, neither edge is a threefold level that lies clear of the other bands, so no split-off energy is given."]}, "run_times": {"this_property": ["r²SCAN single point, 2 runs (18 atoms): 6 s (32 k-points) and 8 s (100 k-points) on 4 vCPUs (AMD EPYC).", "r²SCAN single point with band energies, 2 runs (18 atoms, 32 k-points): 6 s (bands at 6 k-points) and 10 s (bands at 25 k-points) on 4 vCPUs (AMD EPYC).", "r²SCAN+SOC single point with band energies (18 atoms, 32 k-points, with a search for the band edges over many further k-points): 14 s on 16 vCPUs (Intel Xeon).", "Together these used 5.7 vCPU-minutes."]}}